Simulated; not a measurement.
{"material": "amorphous SiO₂/largely crystalline HfO₂ with an oxide layer of 50% Ca and 50% Dy", "family": "dipole layers between amorphous silica and largely crystalline hafnia", "design": {"dopant": "Ca", "codopant": "Dy", "share": 50}, "added_cations_1e14_per_cm2": {"Ca": 3.63, "Dy": 3.63}, "method": "Learned potentials made this structure. NEP89 quenched the two films, and PET-MAD relaxed them, and then, with every mass set to 25 u, melted the middle of the stack at 5000 K, held it at 3200 K for 4.5 ps, cooled it to 1400 K in 9 ps and then to 100 K, and relaxed it. r²SCAN in our DFT code at 500 eV (PAW, Γ point, dipole correction) then relaxed it for up to 12 steps, towards 0.12 eV/Å. Atoms tagged 0 stayed where the potentials put them, and those tagged 2 moved as one body. The undoped stacks' and crystalline oxides' values were calculated beforehand in our DFT code, with the same PAW files. A threshold shift is the vacuum step of a blank, which is the same stack with a layer of HfO₂, less this stack's. The learned potential is poor for open 4f shells, so it melted Y in place of Dy, and only the DFT relaxation tells the two apart. There Dy is trivalent, with its 4f electrons held in the core, so their levels are left out of the gap.", "check_against_measurements": "This method missed its check: for six elements, differences between mean shifts were 0.32 V off, where 0.25 was allowed and predicting no change gives 0.44. That supports a large change's direction, and not its size. The other quantities are unchecked. No measured shift was compared for Ca. Measured with Dy alone, in other stacks: about −0.25 V from a 1 nm cap, of which an unknown share reached the interface (Van Elshocht et al., Journal of Vacuum Science and Technology B 27, 209, 2009).", "limits": "There is no silicon channel, gate metal or fixed charge, and the layer was put at the interface by hand. The potentials have no explicit long-range electrostatics. PET-MAD's energies favour large dipoles more than r²SCAN's do, so it probably exaggerates differences between layers. The slab's free faces can set its gap. The melt's height is fixed by an assumed volume for each oxide, which the added thickness mostly repeats.", "note": "This is one small glass. Its step scatters from glass to glass by 0.6 to 1.2 V, depending on the layer, so only the mean of many is a prediction. A state's shares are as our DFT code divides it among the atoms, and another division would give other shares.", "caution": "Some of these results are doubtful; see the notes after them.", "zero_of_the_shifts": "The blank only adds HfO₂ to HfO₂, which should shift nothing, yet its vacuum step lies 0.26 ± 0.05 V from that of the stack with no layer, for an unknown cause. So the zero of these shifts is unsure by about that much, and those from the blank were mostly more negative than the measured ones.", "threshold_shift_of_all_cells_V": {"mean": -0.68, "standard_error": 0.082, "cells": 128, "mean_from_the_stack_with_no_layer": -0.415}, "r2SCAN": {"vacuum_step_hafnia_less_silica_eV": 0.084, "slab_gap_eV": 3.854, "highest_filled_state_shares": {"O": 0.94, "Si": 0.0, "Hf": 0.04, "Dy": 0.0, "Ca": 0.01}, "lowest_empty_state_shares": {"O": 0.66, "Si": 0.24, "Hf": 0.02, "Dy": 0.06, "Ca": 0.02}, "threshold_shift_V": -1.71, "largest_force_left_eV_per_angstrom": 0.063, "dopants": {"Ca": {"effective_coordination_number": 4.9, "oxygen_bond_angstrom": 2.33, "share_of_its_oxygens_on_Si": 0.47, "share_of_its_oxygens_on_Hf": 0.59}, "Dy": {"effective_coordination_number": 5.23, "oxygen_bond_angstrom": 2.261, "share_of_its_oxygens_on_Si": 0.32, "share_of_its_oxygens_on_Hf": 0.68}}, "Si_O_Si_bridges": 44, "oxygens_on_one_Si": 8, "O_O_bonds": 0}, "structure_from_the_learned_potentials": {"cell_angstrom": [10.5, 10.5, 29.0], "elements": "O O O Si O Si Si Si O O O O O O Si O Si Si O O O O O O Si O Si O O Si Si Si O Si O O O Si Si O O O O O O O O Si O O O Si O Si O O O O O O Si O Si O Si O Si O Si O Si O O O O O O O Hf O O O O O O Hf Hf Hf O Hf O Hf O O Hf O O O O O O O O O O Hf O O Hf O O O O Hf O Hf Hf O O O O Hf O Hf O O Hf O O O Hf Hf O O Hf Hf Hf Hf O Hf Hf O O Hf O Dy O Ca O Dy O O O O O Ca Ca O Ca Dy O Dy", "tags": "101000111111111001111000110001010101111100111011101011100000001001110000112112112122122211111222121211211222112211112222212112211111212222212221111111111111111111", "positions_angstrom": [[4.728, 8.298, 11.272], [4.009, 0.845, 5.839], [1.112, 1.81, 12.431], [4.506, 9.771, 5.954], [3.148, 3.468, 6.306], [2.521, 4.906, 6.903], [3.044, 4.868, 9.837], [8.912, 3.027, 9.391], [5.21, 0.211, 12.401], [9.463, 5.834, 10.944], [9.393, 2.63, 13.463], [9.219, 0.531, 11.865], [1.576, 5.291, 10.385], [10.086, 7.127, 14.826], [5.105, 1.908, 12.38], [4.399, 2.02, 8.199], [7.486, 9.611, 6.145], [4.066, 1.973, 9.79], [3.653, 2.311, 12.905], [3.651, 0.429, 10.318], [7.526, 9.01, 12.477], [7.993, 0.663, 6.004], [10.472, 0.589, 6.389], [8.596, 8.468, 5.731], [4.834, 9.941, 10.963], [6.746, 6.294, 10.906], [9.773, 7.464, 6.287], [3.448, 8.718, 5.243], [9.188, 4.302, 8.416], [2.152, 2.347, 13.569], [3.411, 1.947, 6.902], [7.944, 5.2, 11.091], [0.634, 7.739, 5.398], [10.0, 1.926, 12.134], [2.069, 1.305, 7.56], [2.174, 1.372, 14.889], [0.924, 6.579, 12.601], [8.922, 9.436, 11.84], [0.526, 6.362, 11.007], [7.699, 3.833, 10.22], [2.666, 6.396, 6.195], [0.243, 10.16, 8.784], [9.028, 8.908, 10.272], [3.088, 3.252, 10.078], [1.858, 3.86, 14.122], [9.349, 5.873, 6.214], [5.962, 9.943, 9.811], [0.484, 7.804, 13.685], [0.758, 7.729, 10.161], [8.902, 1.745, 8.282], [5.317, 2.269, 10.806], [9.834, 4.478, 6.928], [4.184, 5.787, 10.584], [6.672, 4.208, 13.656], [9.893, 2.664, 10.639], [1.863, 9.152, 7.083], [10.144, 7.732, 7.864], [6.03, 9.548, 5.372], [9.42, 3.087, 6.123], [0.948, 4.583, 7.077], [9.185, 1.55, 6.682], [3.348, 5.159, 8.26], [5.333, 6.934, 10.432], [7.209, 9.273, 7.708], [2.166, 7.961, 5.969], [6.236, 2.678, 13.231], [10.261, 8.652, 9.238], [7.85, 4.787, 12.665], [1.078, 0.036, 7.444], [4.611, 9.432, 7.552], [5.838, 8.989, 8.506], [5.655, 7.423, 8.895], [0.599, 2.401, 18.183], [8.606, 6.034, 18.021], [1.668, 4.23, 23.705], [5.81, 9.663, 18.091], [8.348, 7.672, 19.983], [4.107, 0.721, 23.755], [9.785, 0.664, 18.343], [0.554, 4.204, 20.039], [1.703, 2.483, 21.748], [8.533, 2.294, 17.841], [1.667, 0.73, 23.701], [6.92, 7.724, 23.706], [7.381, 0.1, 15.067], [5.544, 4.224, 22.232], [0.296, 4.227, 22.229], [8.213, 5.973, 23.329], [3.096, 4.161, 19.835], [7.2, 2.439, 19.565], [0.527, 0.631, 20.039], [2.013, 5.948, 19.609], [4.482, 4.475, 16.194], [4.11, 4.223, 23.756], [5.544, 0.722, 22.233], [9.357, 0.726, 23.757], [3.306, 5.879, 18.065], [1.705, 9.475, 21.747], [8.625, 9.283, 18.025], [9.36, 4.225, 23.755], [0.561, 7.747, 20.14], [3.022, 7.83, 19.684], [9.676, 2.478, 21.939], [0.591, 5.978, 18.157], [0.649, 9.291, 18.002], [8.211, 9.473, 23.331], [9.681, 9.478, 21.942], [4.428, 2.473, 21.942], [1.951, 9.494, 19.604], [5.805, 4.276, 20.006], [6.954, 5.976, 21.746], [9.679, 5.975, 21.936], [3.267, 2.441, 17.958], [6.091, 5.948, 15.828], [5.841, 7.685, 19.986], [9.804, 4.255, 18.231], [8.21, 2.475, 23.332], [4.429, 9.472, 21.939], [6.956, 9.469, 21.748], [6.919, 4.227, 23.702], [1.669, 7.724, 23.699], [4.505, 4.206, 18.228], [1.705, 5.972, 21.743], [9.797, 7.619, 18.602], [10.066, 3.884, 16.245], [4.43, 5.973, 21.939], [0.293, 0.728, 22.232], [5.491, 5.298, 13.804], [5.792, 0.734, 20.124], [8.316, 4.153, 19.681], [4.564, 0.779, 18.478], [1.954, 2.487, 19.671], [9.361, 7.723, 23.752], [3.102, 0.708, 19.894], [0.296, 7.724, 22.227], [5.548, 7.722, 22.232], [2.96, 5.972, 23.328], [2.959, 2.474, 23.33], [4.109, 7.722, 23.756], [7.168, 5.946, 19.595], [2.961, 9.471, 23.33], [6.953, 2.473, 21.749], [6.916, 0.724, 23.702], [7.152, 9.408, 19.603], [7.198, 7.511, 15.242], [8.519, 2.007, 15.505], [4.604, 7.298, 15.719], [9.818, 4.877, 14.289], [5.8, 2.415, 18.109], [4.482, 7.797, 18.034], [5.976, 5.898, 17.888], [7.397, 4.176, 15.114], [3.196, 9.841, 17.658], [1.728, 8.536, 14.417], [10.096, 0.492, 16.231], [8.824, 8.969, 15.73], [3.339, 5.648, 14.576], [8.296, 0.668, 19.769], [1.763, 3.119, 16.326], [6.216, 9.114, 14.135], [10.136, 8.845, 12.771], [1.681, 10.047, 15.991]]}, "structure_after_r2SCAN": {"cell_angstrom": [10.5, 10.5, 29.0], "elements": "O O O Si O Si Si Si O O O O O O Si O Si Si O O O O O O Si O Si O O Si Si Si O Si O O O Si Si O O O O O O O O Si O O O Si O Si O O O O O O Si O Si O Si O Si O Si O Si O O O O O O O Hf O O O O O O Hf Hf Hf O Hf O Hf O O Hf O O O O O O O O O O Hf O O Hf O O O O Hf O Hf Hf O O O O Hf O Hf O O Hf O O O Hf Hf O O Hf Hf Hf Hf O Hf Hf O O Hf O Dy O Ca O Dy O O O O O Ca Ca O Ca Dy O Dy", "tags": "101000111111111001111000110001010101111100111011101011100000001001110000112112112122122211111222121211211222112211112222212112211111212222212221111111111111111111", "positions_angstrom": [[4.666, 8.241, 11.227], [4.009, 0.845, 5.839], [1.146, 1.656, 12.189], [4.506, 9.771, 5.954], [3.148, 3.468, 6.306], [2.521, 4.906, 6.903], [3.041, 4.824, 9.819], [8.877, 3.015, 9.357], [5.126, 0.115, 12.372], [9.435, 5.823, 10.751], [9.418, 2.465, 13.305], [9.242, 0.381, 11.725], [1.54, 5.235, 10.26], [10.226, 6.961, 14.763], [5.126, 1.793, 12.315], [4.399, 2.02, 8.199], [7.486, 9.611, 6.145], [4.051, 1.92, 9.779], [3.689, 2.3, 12.786], [3.603, 0.375, 10.269], [7.388, 8.936, 12.325], [7.993, 0.663, 6.004], [10.472, 0.589, 6.389], [8.596, 8.468, 5.731], [4.774, 9.88, 10.933], [6.729, 6.249, 10.862], [9.773, 7.464, 6.287], [3.448, 8.718, 5.243], [9.188, 4.302, 8.416], [2.14, 2.238, 13.345], [3.411, 1.947, 6.902], [7.938, 5.17, 10.965], [0.634, 7.739, 5.398], [10.019, 1.776, 11.988], [2.069, 1.305, 7.56], [2.15, 1.27, 14.649], [0.879, 6.447, 12.462], [8.818, 9.312, 11.757], [0.499, 6.312, 10.873], [7.625, 3.803, 10.107], [2.666, 6.396, 6.195], [0.243, 10.16, 8.784], [8.977, 8.798, 10.191], [3.097, 3.217, 10.074], [1.782, 3.751, 13.844], [9.349, 5.873, 6.214], [5.932, 9.927, 9.812], [0.493, 7.664, 13.544], [0.785, 7.727, 10.122], [8.902, 1.745, 8.282], [5.343, 2.158, 10.743], [9.834, 4.478, 6.928], [4.165, 5.745, 10.576], [6.753, 4.036, 13.431], [9.856, 2.628, 10.576], [1.863, 9.152, 7.083], [10.144, 7.732, 7.864], [6.03, 9.548, 5.372], [9.42, 3.087, 6.123], [0.948, 4.583, 7.077], [9.185, 1.55, 6.682], [3.348, 5.159, 8.26], [5.313, 6.895, 10.41], [7.209, 9.273, 7.708], [2.166, 7.961, 5.969], [6.348, 2.479, 13.108], [10.263, 8.645, 9.226], [7.959, 4.655, 12.502], [1.078, 0.036, 7.444], [4.611, 9.432, 7.552], [5.838, 8.989, 8.506], [5.655, 7.423, 8.895], [0.575, 2.015, 17.766], [8.512, 5.657, 17.597], [1.587, 3.862, 23.264], [5.75, 9.312, 17.645], [8.284, 7.327, 19.517], [4.026, 0.352, 23.314], [9.715, 0.324, 17.967], [0.487, 3.834, 19.611], [1.622, 2.115, 21.307], [8.492, 2.009, 17.504], [1.586, 0.362, 23.26], [6.839, 7.356, 23.264], [7.227, -0.112, 14.872], [5.464, 3.856, 21.79], [0.216, 3.858, 21.788], [8.132, 5.605, 22.888], [3.028, 3.829, 19.401], [7.12, 2.1, 19.157], [0.462, 0.27, 19.626], [1.931, 5.6, 19.17], [4.54, 4.207, 15.786], [4.029, 3.854, 23.314], [5.464, 0.354, 21.791], [9.277, 0.357, 23.316], [3.195, 5.511, 17.581], [1.624, 9.106, 21.306], [8.561, 8.965, 17.604], [9.28, 3.856, 23.314], [0.47, 7.396, 19.676], [2.932, 7.466, 19.255], [9.595, 2.109, 21.498], [0.508, 5.614, 17.736], [0.574, 9.006, 17.579], [8.13, 9.104, 22.89], [9.6, 9.11, 21.5], [4.347, 2.104, 21.501], [1.878, 9.148, 19.186], [5.726, 3.916, 19.563], [6.874, 5.607, 21.305], [9.598, 5.607, 21.495], [3.239, 2.117, 17.54], [6.149, 5.723, 15.53], [5.761, 7.352, 19.563], [9.712, 3.9, 17.893], [8.129, 2.106, 22.891], [4.349, 9.103, 21.498], [6.875, 9.101, 21.307], [6.839, 3.858, 23.261], [1.588, 7.355, 23.258], [4.465, 3.872, 17.818], [1.625, 5.603, 21.302], [9.725, 7.271, 18.123], [10.017, 3.564, 15.924], [4.349, 5.604, 21.498], [0.213, 0.36, 21.791], [5.556, 5.1, 13.461], [5.721, 0.382, 19.677], [8.231, 3.821, 19.332], [4.513, 0.439, 18.043], [1.917, 2.128, 19.254], [9.28, 7.355, 23.31], [3.045, 0.355, 19.463], [0.216, 7.356, 21.786], [5.467, 7.354, 21.791], [2.88, 5.604, 22.886], [2.879, 2.106, 22.889], [4.029, 7.354, 23.314], [7.109, 5.612, 19.196], [2.88, 9.103, 22.888], [6.872, 2.105, 21.308], [6.836, 0.355, 23.261], [7.083, 9.059, 19.162], [7.243, 7.275, 14.928], [8.435, 1.772, 15.224], [4.654, 7.09, 15.313], [9.87, 4.709, 14.102], [5.762, 2.07, 17.66], [4.397, 7.466, 17.646], [5.882, 5.627, 17.534], [7.43, 4.043, 14.902], [3.142, 9.5, 17.252], [1.765, 8.482, 14.074], [9.996, 0.243, 15.84], [8.809, 8.811, 15.309], [3.421, 5.401, 14.226], [8.218, 0.322, 19.359], [1.734, 3.028, 16.056], [6.056, 8.854, 14.041], [9.95, 8.645, 12.751], [1.61, 9.914, 15.681]]}, "notes_on_the_results": {"known_limit": "Where our DFT code holds a lanthanide's 4f shell in the core, it uses pslibrary's PAW files with an added f projector. That projector was set by agreement with VASP, so a repeat in VASP isn't wholly independent. "}, "run_times": ["melt and quench of 2 cells with the learned potential PET-MAD, 64 runs (162 atoms): 2,986 to 5,353 s each on 4 vCPUs (AMD EPYC, Intel Xeon).", "r²SCAN relaxation in our DFT code, 128 runs (162 atoms): 137 to 1,012 s each on 16 vCPUs (AMD EPYC, Intel Xeon).", "HSE06 single point in our DFT code, 4 runs (162 atoms): 480 to 729 s each on 16 vCPUs (AMD EPYC)."]}